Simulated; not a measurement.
{"formula": "K3Pr2DyS6", "space_group": "C2/m", "property": "relaxed structure and formation energy", "method": {"name": "r²SCAN+rVV10", "program": "our DFT code"}, "notes": ["A learned potential took the relaxation's first steps, and DFT finished it. No distortion of lower symmetry was looked for, except any that an order of spins or orbitals brings, so the crystal may be unstable against one.", "The hull is built from a list of measured and predicted phases of these elements, in the same method. Most of those were relaxed by a learned potential and then loosely by DFT, which in a few left the potential's cell as it was.", "A label such as K1 counts that element's sites, in the structure's order.", "The formation energy is relative to bcc K, double hcp Pr, hcp Dy (taken without spin, though weak 5d moments would lower that metal by about 20 meV per atom in r²SCAN with 4f frozen) and orthorhombic S₈.", "Our list of phases has no other structure of this formula, so none was compared.", "Pr and Dy are calculated as trivalent, with their 4f electrons held in the core, so those moments and levels are left out. Their PAW files are pslibrary's, regenerated with an added f projector that was set by agreement with VASP.", "Holding 4f in the core leaves false steps in formation energy from one lanthanide to the next. The energy above the hull mostly cancels these steps. A frozen 4f shell overstates the lanthanides' contraction. In our r²SCAN tests against measured cells, insulators' volumes were typically 2% too large with Pr or Nd and 1 to 2% too small with Dy to Tm, against 0.5% too large with Y, La or Lu.", "The gap in r²SCAN+rVV10 is usually too narrow, but the 4f levels that are left out, above all Pr's and Tb's, can really lie inside a wide gap, and make the real one narrower still."], "structure": {"cell": {"a": 7.178, "b": 12.432, "c": 7.668, "beta": 108.2}, "sites": [["K", "2a", 0, 0, 0], ["K", "4g", 0, 0.3321, 0], ["Pr", "4h", 0, 0.1665, 0.5], ["Dy", "2d", 0, 0.5, 0.5], ["S", "4i", 0.2475, 0, 0.7096], ["S", "8j", 0.2311, 0.3387, 0.7095]], "relaxed_in": "r²SCAN+rVV10", "before_relaxation": {"source": "a calculated one from the Alexandria database", "space_group": "C2/m", "cell": {"a": 7.225, "b": 12.514, "c": 7.781, "beta": 108.05}, "sites": [["K", "2a", 0, 0, 0], ["K", "4g", 0, 0.3325, 0], ["Pr", "4h", 0, 0.1666, 0.5], ["Dy", "2d", 0, 0.5, 0.5], ["S", "4i", 0.2455, 0, 0.706], ["S", "8j", 0.2305, 0.3383, 0.7063]]}}, "values": {"formation_energy_eV_per_atom": -2.153, "energy_above_hull_meV_per_atom": 5, "band_gap_eV": 2.55, "gap_is_direct": false, "least_direct_gap_eV": 2.85, "density_g_per_cm3": 3.85, "volume_Å3_per_atom": 27.08, "magnetic_order_without_4f_moments": "none", "dimensions_of_bonding": 3, "is_polar": false, "nearest_neighbours_Å": {"Dy–S": 2.77, "Pr–S": 2.87, "K–S": 3.17}, "neighbours": {"K1": "6 S (4 at 3.17 and 2 at 3.25 Å) [KS₆ octahedron, angles 79 to 101°]", "K2": "6 S (2 at 3.17, 2 at 3.18 and 2 at 3.24 Å) [KS₆ octahedron, angles 78 to 100°]", "Pr": "6 S at 2.87 Å [PrS₆ octahedron, angles 84 to 94°]", "Dy": "6 S at 2.77 Å [DyS₆ octahedron]", "S1": "1 Dy at 2.77 Å, 2 Pr at 2.87 Å and 3 K (2 at 3.18 and 1 at 3.25 Å)", "S2": "1 Dy at 2.77 Å, 2 Pr at 2.87 Å and 3 K (2 at 3.17 and 1 at 3.24 Å)"}, "lowest_mixture_of_other_formulas": [{"formula": "KPrS2", "space_group": "R-3m", "share_of_atoms": 0.667, "formation_energy_eV_per_atom": -2.134, "structure_is_from": "the Materials Project"}, {"formula": "KDyS2", "space_group": "R-3m", "share_of_atoms": 0.333, "formation_energy_eV_per_atom": -2.206, "structure_is_from": "the Materials Project"}], "energy_above_that_mixture_meV_per_atom": 5}, "notes_on_the_results": {"notes": ["Through its 6 S, Pr shares edges with 3 Pr and 3 Dy. Through its 6 S, Dy shares edges with 6 Pr. That count leaves out K.", "No moments survive from a start with parallel spins.", "The band gap is indirect, from Γ to the zone-boundary point k = (0, 1, 0). The least direct gap lies at the zone-boundary point k = (0.5, 0.5, −0.5). Here k is in the reciprocal axes of the conventional cell."], "on_the_method": {"known_error": "On compounds with a large volume per atom in our tests, it missed measured formation enthalpies by 0.06 eV per atom and volumes by 1.7% on average. Its competing phases and elements may have used any of our builds. Put on one zero, their energies agreed within 0.13 meV per atom in nine of ten, but about one magnetic run in fifty ended in another state."}}, "run_times": {"relaxation_and_ground_state": ["The learned potential PET-OMat, first guess at the structure, which DFT may not use (12 atoms): 8 s on 4 vCPUs (AMD EPYC).", "Our DFT code, r²SCAN+rVV10 single point (12 atoms, 30 k-points, spin-polarised): 26 s on 4 vCPUs (Intel Xeon).", "Our DFT code, r²SCAN+rVV10 single point (12 atoms, 120 k-points): 9 s on 16 vCPUs (Intel Xeon).", "Our DFT code, r²SCAN+rVV10 relaxation (12 atoms, 30 k-points, 5 steps): 7 s on 16 vCPUs (AMD EPYC).", "Our DFT code, r²SCAN+rVV10 single point with band energies (12 atoms, 30 k-points, bands at 76 k-points): 7 s on 16 vCPUs (Intel Xeon).", "Our DFT code, r²SCAN+rVV10 single point with band energies (12 atoms, 30 k-points, bands at 18 k-points): 17 s on 4 vCPUs (Intel Xeon).", "Together these used 9.5 vCPU-minutes."]}}